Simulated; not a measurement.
{"material": "MoIr on AlP(001)", "family": "metallic compounds on III–V and II–VI semiconductors", "design": {"semiconductor": "AlP", "face": "(001)", "contact": "MoIr"}, "name": "MoIr on AlP(001)", "semiconductor": "AlP", "semiconductor_face": "(001)", "contact": "MoIr", "contact_structure": "relaxed from COD 1523679", "contact_space_group": "Pmma", "spin": "none, so any magnetic order is left out", "terminating_element": null, "segregated_element": null, "method": "Periodic cells of alternating semiconductor and contact, each with two interfaces and its own orientation of the contact, which takes the strain. The learned potential PET-MAD chose each cell's endings and arrangement. Our DFT code then relaxed all but the semiconductor's middle in r²SCAN (PAW, 480 eV). A barrier joins r²SCAN's Fermi level to the bulk's HSE06 band edges through the electrostatic potential in that middle, with spin–orbit coupling in the valence edge. It and the interface energy are means of the cell's two interfaces. The interface energy is against the bulk semiconductor and the strained contact, whose strain energy is the learned potential's, at the chemical potentials given, which are in the middle of any range that is left free, and against the pure element for any added atoms. That with no reservoir has each cell at the potentials that favour it least, of those that the two crystals allow. A relaxation has settled once its forces are under 0.12 eV/Å and the next step promises under 0.03 eV, or once they are under 0.35 eV/Å and two steps have gained under 0.03 eV.", "check_against_measurements": {"summary": "This method failed its comparison with measurements on such contacts. Against 47 published barriers of cleanly laid contacts on III–V crystals, nearly all pure metals and two on an antimony-covered face, it was 0.30 eV off (root mean square), and 0.19 eV too low on average. The difference between two contacts on one crystal was 0.22 eV off, which is worse than the 0.17 eV of predicting none, though the difference between two semiconductors under one metal did beat that. These compounds, the ordered alloys and interface energies are unchecked. So these values are this method's, and aren't known to be a real contact's.", "properties": {}}, "notes": ["every interface is clean and at 0 K; the search lets the outer 3 to 4 Å of each crystal mix, which for a reactive metal can take up most or all of the contact, as that may be only 11 Å thick", "the search is short and can miss the lowest arrangement, and the barriers have no image lowering or band bending", "the k-mesh is shifted to leave out the zone's centre, so states at a band's very edge aren't sampled; a negative barrier means that the Fermi level lies in the band, and its size is rough", "VASP supplied the band edges' small steps from the k-mesh to the true extrema, and the spin–orbit shift"], "caution": "Some of these results are doubtful; see the notes after them.", "electron_barrier_eV": 0.8, "hole_barrier_eV": 1.46, "hse06_band_gap_eV": 2.26, "interface_energy_J_per_m2": 1.21, "interface_energy_with_no_reservoir_J_per_m2": 1.62, "values_are": "means over the cells", "cells_without_a_result": 0, "barrier_standard_error_eV": 0.11, "barrier_standard_error_is": "from the difference between a cell's two interfaces", "chemical_potentials_against_the_elements_eV": {"Al": -0.75, "P": -0.75, "Mo": -0.34, "Ir": -0.34}, "cells": [{"contact_face": "(001)", "contact_strains_percent": [2.9, -0.9], "area_angstrom2": 74.9, "formula": "Al41Ir36Mo29P45", "electron_barrier_eV": 0.89, "hole_barrier_eV": 1.37, "interface_energy_J_per_m2": 1.14, "rough_electron_barriers_at_the_semiconductors_upper_and_lower_faces_from_the_field_in_its_middle_eV": [1.26, 0.52], "k_mesh": [6, 2, 1], "largest_force_eV_per_angstrom": 0.095, "relaxation_settled": true, "thickest_mixed_layer_angstrom": 0.5, "contact_atoms": 65, "contact_atoms_over_3.6_angstrom_from_the_semiconductors": 34, "structure_from_the_learned_potential": {"lattice_angstrom": [[3.869, 3.869, 0.0], [-11.608, 7.738, 0.0], [6.445, -2.572, 35.984]], "species": ["Mo", "Mo", "Mo", "Mo", "Mo", "Mo", "Ir", "Ir", "Ir", "Ir", "Ir", "Ir", "Ir", "Ir", "Ir", "Ir", "Ir", "Ir", "Al", "Mo", "Mo", "Mo", "Mo", "Mo", "P", "P", "P", "P", "P", "Al", "Al", "Al", "Al", "Al", "P", "P", "P", "P", "P", "Al", "Al", "Al", "Al", "Al", "P", "P", "P", "P", "P", "Al", "Al", "Al", "Al", "Al", "P", "P", "P", "P", "P", "Al", "Al", "Al", "Al", "Al", "P", "P", "P", "P", "P", "Al", "Al", "Al", "Al", "Al", "P", "P", "P", "P", "P", "Al", "Al", "Al", "Al", "Al", "P", "P", "P", "P", "P", "Al", "Al", "Al", "Al", "Al", "P", "P", "P", "P", "P", "Al", "Al", "Al", "Al", "Al", "Ir", "P", "P", "P", "P", "P", "Ir", "Ir", "Ir", "Ir", "Ir", "Ir", "Ir", "Ir", "Ir", "Ir", "Ir", "Mo", "Mo", "Mo", "Mo", "Mo", "Mo", "Mo", "Mo", "Mo", "Mo", "Mo", "Mo", "Ir", "Ir", "Ir", "Ir", "Ir", "Ir", "Ir", "Ir", "Ir", "Ir", "Ir", "Ir", "Mo", "Mo", "Mo", "Mo", "Mo", "Mo"], "cartesian_positions_angstrom": [[-0.7, 4.535, -14.965], [-2.665, 2.604, -14.955], [-7.103, 10.933, -15.003], [-9.04, 9.019, -15.0], [-3.903, 7.742, -14.93], [-5.84, 5.81, -14.912], [1.899, 3.875, -14.344], [-0.046, 1.925, -14.287], [-3.269, 5.198, -14.185], [-8.404, 6.436, -14.223], [-1.362, 7.118, -14.167], [-6.452, 8.374, -14.191], [-1.641, 3.534, -12.636], [-10.042, 8.068, -12.67], [0.355, 5.4, -12.568], [-8.171, 10.101, -12.576], [-6.807, 4.821, -12.475], [-4.871, 6.8, -12.474], [0.958, 2.954, -12.11], [-4.166, 4.141, -11.9], [-0.951, 1.037, -11.982], [-7.512, 7.478, -11.913], [-5.597, 9.454, -11.836], [-2.201, 6.054, -11.794], [-0.028, 6.153, -10.378], [-7.725, 9.354, -10.396], [-7.528, 5.673, -10.347], [-4.142, 5.951, -10.336], [0.083, 1.829, -10.047], [-2.027, 5.867, -9.0], [-5.729, 9.618, -9.005], [-1.988, 1.987, -8.891], [-9.531, 9.642, -8.822], [-5.83, 5.805, -8.727], [-1.965, 3.949, -7.579], [-9.636, 7.656, -7.556], [1.938, 3.892, -7.537], [-1.936, 7.695, -7.496], [-5.816, 7.791, -7.499], [-11.588, 7.74, -6.163], [-3.875, 7.739, -6.133], [-7.743, 7.736, -6.133], [-0.018, 3.873, -6.172], [-3.861, 3.869, -6.144], [0.0, 1.935, -4.788], [-7.738, 5.804, -4.788], [-7.738, 9.673, -4.788], [0.0, 5.804, -4.788], [-3.869, 5.804, -4.788], [-5.804, 9.673, -3.42], [-1.935, 5.804, -3.42], [-5.804, 5.804, -3.42], [-9.673, 9.673, -3.42], [-1.935, 1.935, -3.42], [-9.673, 7.738, -2.052], [-5.804, 3.869, -2.052], [-5.804, 7.738, -2.052], [1.935, 3.869, -2.052], [-1.935, 3.869, -2.052], [-3.869, 7.738, -0.684], [0.0, 3.869, -0.684], [-3.869, 3.869, -0.684], [-7.738, 7.738, -0.684], [0.0, 0.0, -0.684], [-7.738, 5.804, 0.684], [0.0, 5.804, 0.684], [-3.869, 5.804, 0.684], [-7.738, 9.673, 0.684], [0.0, 1.935, 0.684], [-1.935, 5.804, 2.052], [-9.673, 9.673, 2.052], [-1.935, 1.935, 2.052], [-5.804, 5.804, 2.052], [-5.804, 9.673, 2.052], [-5.804, 3.869, 3.42], [1.935, 3.869, 3.42], [-1.935, 3.869, 3.42], [-5.804, 7.738, 3.42], [-9.673, 7.738, 3.42], [0.0, 3.869, 4.788], [-7.738, 7.738, 4.788], [0.0, 0.0, 4.788], [-3.869, 3.869, 4.788], [-3.869, 7.738, 4.788], [-0.0, 5.803, 6.114], [-7.692, 9.657, 6.209], [0.02, 1.934, 6.126], [-3.902, 5.811, 6.136], [-7.774, 5.811, 6.218], [-1.925, 1.997, 7.448], [-1.949, 5.77, 7.447], [-9.67, 9.62, 7.514], [-5.81, 5.865, 7.562], [-5.8, 9.646, 7.714], [1.844, 3.911, 8.697], [-5.698, 3.842, 8.717], [-1.968, 3.883, 8.9], [-9.738, 7.779, 9.038], [-5.762, 7.671, 9.121], [0.021, 4.187, 10.198], [-3.591, 7.676, 10.231], [3.584, 3.892, 10.251], [-3.947, 3.712, 10.311], [-8.083, 7.778, 10.855], [-5.746, 7.542, 11.623], [-1.605, 1.598, 11.76], [-2.33, 6.15, 11.749], [1.117, 2.731, 11.8], [-5.104, 5.294, 11.839], [-5.864, 9.806, 12.099], [-0.033, 5.826, 12.048], [-7.394, 5.395, 12.11], [-1.947, 3.874, 12.123], [-8.254, 10.086, 12.186], [-10.263, 8.22, 12.226], [1.61, 4.17, 13.682], [-1.716, 7.484, 13.638], [-0.331, 2.244, 13.716], [-3.586, 5.462, 13.698], [-6.804, 8.658, 13.966], [-8.727, 6.817, 14.015], [-2.917, 2.913, 14.494], [-0.992, 4.84, 14.494], [-6.128, 6.127, 14.529], [-4.203, 8.037, 14.522], [-7.484, 11.308, 14.606], [-9.416, 9.374, 14.622], [-7.778, 7.773, 16.303], [0.603, 3.245, 16.191], [-2.615, 6.452, 16.109], [-5.855, 9.682, 16.238], [-1.334, 1.306, 16.18], [-4.541, 4.512, 16.134], [-10.372, 8.398, 16.99], [-1.97, 3.881, 16.916], [-5.193, 7.098, 16.925], [-8.436, 10.339, 16.997], [-0.037, 5.816, 16.916], [-7.126, 5.161, 16.888], [-8.745, 6.775, 18.632], [-0.37, 2.278, 18.621], [-3.583, 5.487, 18.556], [-6.809, 8.711, 18.646], [1.564, 4.211, 18.626], [-1.649, 7.424, 18.552], [-9.398, 9.369, 19.384], [-1.01, 4.857, 19.33], [-4.216, 8.056, 19.312], [-7.459, 11.304, 19.375], [-2.943, 2.916, 19.325], [-6.154, 6.123, 19.346]]}, "structure_relaxed_in_r2scan": {"lattice_angstrom": [[3.869, 3.869, 0.0], [-11.608, 7.738, 0.0], [6.456, -2.571, 35.929]], "species": ["Mo", "Mo", "Mo", "Mo", "Mo", "Mo", "Ir", "Ir", "Ir", "Ir", "Ir", "Ir", "Ir", "Ir", "Ir", "Ir", "Ir", "Ir", "Al", "Mo", "Mo", "Mo", "Mo", "Mo", "P", "P", "P", "P", "P", "Al", "Al", "Al", "Al", "Al", "P", "P", "P", "P", "P", "Al", "Al", "Al", "Al", "Al", "P", "P", "P", "P", "P", "Al", "Al", "Al", "Al", "Al", "P", "P", "P", "P", "P", "Al", "Al", "Al", "Al", "Al", "P", "P", "P", "P", "P", "Al", "Al", "Al", "Al", "Al", "P", "P", "P", "P", "P", "Al", "Al", "Al", "Al", "Al", "P", "P", "P", "P", "P", "Al", "Al", "Al", "Al", "Al", "P", "P", "P", "P", "P", "Al", "Al", "Al", "Al", "Al", "Ir", "P", "P", "P", "P", "P", "Ir", "Ir", "Ir", "Ir", "Ir", "Ir", "Ir", "Ir", "Ir", "Ir", "Ir", "Mo", "Mo", "Mo", "Mo", "Mo", "Mo", "Mo", "Mo", "Mo", "Mo", "Mo", "Mo", "Ir", "Ir", "Ir", "Ir", "Ir", "Ir", "Ir", "Ir", "Ir", "Ir", "Ir", "Ir", "Mo", "Mo", "Mo", "Mo", "Mo", "Mo"], "cartesian_positions_angstrom": [[-0.687, 4.515, -14.945], [-2.63, 2.607, -14.946], [-7.093, 10.947, -14.99], [-9.044, 9.022, -14.986], [-3.888, 7.738, -14.929], [-5.83, 5.811, -14.912], [1.911, 3.868, -14.336], [-0.039, 1.921, -14.284], [-3.252, 5.169, -14.191], [-8.403, 6.44, -14.217], [-1.339, 7.112, -14.169], [-6.449, 8.36, -14.198], [-1.644, 3.569, -12.641], [-9.987, 8.058, -12.656], [0.393, 5.388, -12.549], [-8.174, 10.112, -12.548], [-6.778, 4.805, -12.499], [-4.866, 6.801, -12.501], [0.941, 2.946, -12.078], [-4.162, 4.146, -11.875], [-0.919, 0.996, -11.956], [-7.469, 7.451, -11.885], [-5.593, 9.424, -11.86], [-2.199, 6.068, -11.808], [-0.044, 6.143, -10.378], [-7.716, 9.317, -10.39], [-7.529, 5.6, -10.358], [-4.134, 5.99, -10.344], [0.066, 1.766, -10.011], [-2.038, 5.845, -8.995], [-5.73, 9.64, -9.008], [-2.016, 1.98, -8.894], [-9.523, 9.653, -8.836], [-5.831, 5.804, -8.745], [-1.968, 3.931, -7.566], [-9.63, 7.677, -7.554], [1.938, 3.889, -7.538], [-1.933, 7.695, -7.505], [-5.821, 7.788, -7.512], [-11.59, 7.742, -6.17], [-3.876, 7.738, -6.146], [-7.74, 7.738, -6.135], [-0.013, 3.87, -6.174], [-3.866, 3.868, -6.145], [0.0, 1.935, -4.788], [-7.738, 5.804, -4.788], [-7.738, 9.673, -4.788], [0.0, 5.804, -4.788], [-3.869, 5.804, -4.788], [-5.804, 9.673, -3.42], [-1.935, 5.804, -3.42], [-5.804, 5.804, -3.42], [-9.673, 9.673, -3.42], [-1.935, 1.935, -3.42], [-9.673, 7.738, -2.052], [-5.804, 3.869, -2.052], [-5.804, 7.738, -2.052], [1.935, 3.869, -2.052], [-1.935, 3.869, -2.052], [-3.869, 7.738, -0.684], [0.0, 3.869, -0.684], [-3.869, 3.869, -0.684], [-7.738, 7.738, -0.684], [0.0, 0.0, -0.684], [-7.738, 5.804, 0.684], [0.0, 5.804, 0.684], [-3.869, 5.804, 0.684], [-7.738, 9.673, 0.684], [0.0, 1.935, 0.684], [-1.935, 5.804, 2.052], [-9.673, 9.673, 2.052], [-1.935, 1.935, 2.052], [-5.804, 5.804, 2.052], [-5.804, 9.673, 2.052], [-5.804, 3.869, 3.42], [1.935, 3.869, 3.42], [-1.935, 3.869, 3.42], [-5.804, 7.738, 3.42], [-9.673, 7.738, 3.42], [0.0, 3.869, 4.788], [-7.738, 7.738, 4.788], [0.0, 0.0, 4.788], [-3.869, 3.869, 4.788], [-3.869, 7.738, 4.788], [-0.009, 5.808, 6.123], [-7.696, 9.656, 6.185], [-0.0, 1.937, 6.123], [-3.895, 5.813, 6.144], [-7.767, 5.807, 6.194], [-1.938, 2.002, 7.469], [-1.946, 5.788, 7.481], [-9.675, 9.633, 7.482], [-5.816, 5.842, 7.558], [-5.798, 9.626, 7.667], [1.844, 3.902, 8.694], [-5.694, 3.858, 8.767], [-1.966, 3.896, 8.918], [-9.771, 7.762, 8.95], [-5.732, 7.67, 9.073], [0.038, 4.127, 10.214], [-3.619, 7.595, 10.248], [3.586, 3.889, 10.238], [-3.935, 3.816, 10.367], [-8.17, 7.744, 10.737], [-5.849, 7.619, 11.576], [-1.613, 1.614, 11.758], [-2.316, 6.131, 11.762], [1.163, 2.695, 11.828], [-5.092, 5.415, 11.908], [-5.817, 9.841, 12.055], [-0.029, 5.838, 12.045], [-7.387, 5.389, 12.076], [-1.91, 3.87, 12.113], [-8.205, 9.989, 12.106], [-10.293, 8.199, 12.216], [1.653, 4.15, 13.66], [-1.702, 7.476, 13.652], [-0.308, 2.238, 13.741], [-3.556, 5.434, 13.724], [-6.765, 8.667, 13.977], [-8.704, 6.82, 13.991], [-2.888, 2.892, 14.469], [-0.964, 4.841, 14.475], [-6.138, 6.128, 14.508], [-4.188, 8.065, 14.518], [-7.454, 11.285, 14.596], [-9.372, 9.348, 14.598], [-7.743, 7.746, 16.311], [0.627, 3.227, 16.167], [-2.582, 6.441, 16.094], [-5.81, 9.674, 16.209], [-1.299, 1.296, 16.172], [-4.513, 4.496, 16.146], [-10.344, 8.386, 16.941], [-1.941, 3.869, 16.873], [-5.151, 7.082, 16.894], [-8.406, 10.328, 16.955], [-0.006, 5.801, 16.875], [-7.09, 5.138, 16.875], [-8.717, 6.768, 18.613], [-0.342, 2.268, 18.582], [-3.547, 5.47, 18.541], [-6.775, 8.707, 18.623], [1.597, 4.198, 18.593], [-1.611, 7.401, 18.535], [-9.376, 9.364, 19.344], [-0.973, 4.835, 19.301], [-4.173, 8.026, 19.276], [-7.436, 11.297, 19.349], [-2.905, 2.89, 19.308], [-6.112, 6.107, 19.296]]}}, {"contact_face": "(101)", "contact_strains_percent": [4.5, -0.9], "area_angstrom2": 74.9, "formula": "Al41Ir40Mo32P45", "electron_barrier_eV": 0.62, "hole_barrier_eV": 1.63, "interface_energy_J_per_m2": 1.22, "rough_electron_barriers_at_the_semiconductors_upper_and_lower_faces_from_the_field_in_its_middle_eV": [0.82, 0.42], "k_mesh": [6, 2, 1], "largest_force_eV_per_angstrom": 0.091, "relaxation_settled": true, "thickest_mixed_layer_angstrom": 0.0, "contact_atoms": 72, "contact_atoms_over_3.6_angstrom_from_the_semiconductors": 44, "structure_from_the_learned_potential": {"lattice_angstrom": [[3.869, 3.869, 0.0], [-11.608, 7.738, 0.0], [0.218, 0.091, 37.451]], "species": ["Ir", "Ir", "Ir", "Ir", "Mo", "Mo", "Mo", "Mo", "Mo", "Mo", "Mo", "Mo", "Ir", "Ir", "Ir", "Ir", "Ir", "Ir", "Ir", "Ir", "P", "P", "P", "P", "P", "P", "Al", "Al", "Al", "Al", "Al", "P", "P", "P", "P", "P", "Al", "Al", "Al", "Al", "Al", "P", "P", "P", "P", "P", "Al", "Al", "Al", "Al", "Al", "P", "P", "P", "P", "P", "Al", "Al", "Al", "Al", "Al", "P", "P", "P", "P", "P", "Al", "Al", "Al", "Al", "Al", "P", "P", "P", "P", "P", "Al", "Al", "Al", "Al", "Al", "P", "P", "P", "P", "P", "Al", "Al", "Al", "Al", "Al", "P", "P", "P", "P", "P", "Al", "Al", "Al", "Al", "Al", "P", "Al", "P", "P", "P", "Ir", "Ir", "Ir", "Ir", "Ir", "Ir", "Ir", "Ir", "Mo", "Mo", "Mo", "Mo", "Mo", "Mo", "Mo", "Mo", "Ir", "Ir", "Ir", "Ir", "Ir", "Ir", "Ir", "Ir", "Mo", "Mo", "Mo", "Mo", "Mo", "Mo", "Mo", "Mo", "Ir", "Ir", "Ir", "Ir", "Ir", "Ir", "Ir", "Ir", "Mo", "Mo", "Mo", "Mo", "Mo", "Mo", "Mo", "Mo", "Ir", "Ir", "Ir", "Ir"], "cartesian_positions_angstrom": [[-2.198, 6.239, -14.773], [-4.121, 4.295, -14.742], [-8.955, 9.128, -14.652], [-7.019, 11.053, -14.637], [-4.653, 6.724, -13.714], [0.16, 1.935, -13.654], [2.129, 3.87, -13.606], [-6.559, 4.82, -13.623], [0.116, 5.924, -13.114], [-1.814, 3.902, -13.088], [-8.652, 6.899, -12.91], [-6.683, 8.767, -12.777], [-2.381, 6.457, -12.106], [-4.333, 4.513, -12.054], [-9.235, 9.416, -11.993], [-11.173, 7.457, -11.957], [0.438, 3.598, -11.544], [-4.28, 8.306, -11.531], [-1.542, 1.677, -11.496], [-6.222, 6.374, -11.407], [-0.931, 5.233, -10.726], [-3.316, 2.943, -10.697], [-8.309, 6.488, -10.532], [0.503, 1.532, -10.461], [-4.038, 6.23, -10.476], [-7.519, 9.629, -10.402], [-1.77, 1.912, -9.01], [-6.01, 5.893, -8.996], [-9.43, 9.596, -8.878], [-2.284, 5.741, -8.848], [-5.847, 9.708, -8.766], [-5.824, 3.908, -7.652], [1.945, 3.864, -7.602], [-1.932, 3.807, -7.527], [-5.803, 7.726, -7.503], [-9.652, 7.753, -7.418], [-11.632, 7.752, -6.137], [-3.844, 7.742, -6.161], [-7.713, 7.737, -6.102], [0.015, 3.874, -6.164], [-3.894, 3.851, -6.177], [0.0, 1.935, -4.788], [-7.738, 5.804, -4.788], [-7.738, 9.673, -4.788], [0.0, 5.804, -4.788], [-3.869, 5.804, -4.788], [-5.804, 9.673, -3.42], [-1.935, 5.804, -3.42], [-5.804, 5.804, -3.42], [-9.673, 9.673, -3.42], [-1.935, 1.935, -3.42], [-9.673, 7.738, -2.052], [-5.804, 3.869, -2.052], [-5.804, 7.738, -2.052], [1.935, 3.869, -2.052], [-1.935, 3.869, -2.052], [-3.869, 7.738, -0.684], [0.0, 3.869, -0.684], [-3.869, 3.869, -0.684], [-7.738, 7.738, -0.684], [0.0, 0.0, -0.684], [-7.738, 5.804, 0.684], [0.0, 5.804, 0.684], [-3.869, 5.804, 0.684], [-7.738, 9.673, 0.684], [0.0, 1.935, 0.684], [-1.935, 5.804, 2.052], [-9.673, 9.673, 2.052], [-1.935, 1.935, 2.052], [-5.804, 5.804, 2.052], [-5.804, 9.673, 2.052], [-5.804, 3.869, 3.42], [1.935, 3.869, 3.42], [-1.935, 3.869, 3.42], [-5.804, 7.738, 3.42], [-9.673, 7.738, 3.42], [0.0, 3.869, 4.788], [-7.738, 7.738, 4.788], [0.0, 0.0, 4.788], [-3.869, 3.869, 4.788], [-3.869, 7.738, 4.788], [0.016, 5.807, 6.183], [-7.683, 9.66, 6.158], [0.007, 1.955, 6.193], [-3.917, 5.785, 6.149], [-7.766, 5.814, 6.142], [-9.612, 9.612, 7.488], [-1.97, 5.772, 7.487], [-5.868, 5.792, 7.524], [-5.768, 9.678, 7.572], [-1.933, 2.04, 7.595], [2.124, 3.842, 8.759], [-2.222, 7.672, 8.772], [-5.846, 7.728, 8.918], [-9.594, 7.74, 9.001], [-2.028, 4.012, 9.061], [0.143, 3.991, 9.914], [-7.691, 11.579, 10.281], [-4.077, 7.167, 10.35], [-7.648, 7.66, 10.396], [-5.064, 3.691, 10.818], [0.324, 5.864, 11.285], [-2.552, 4.775, 11.621], [-7.178, 5.656, 11.631], [-0.2, 2.484, 11.663], [-7.639, 9.624, 11.939], [-4.93, 5.515, 12.395], [-3.009, 7.363, 12.58], [-0.045, 0.431, 12.665], [1.844, 2.473, 12.717], [-2.116, 2.499, 13.033], [-6.956, 7.484, 13.079], [-0.255, 4.506, 13.095], [-5.006, 9.325, 13.199], [-4.658, 3.219, 14.079], [-9.456, 7.966, 14.185], [-2.69, 5.143, 14.258], [-7.436, 9.91, 14.339], [-6.609, 5.213, 14.692], [-4.71, 7.106, 14.729], [2.056, 4.172, 14.753], [0.113, 2.228, 14.791], [-2.331, 2.786, 15.768], [-0.396, 4.735, 15.795], [-7.151, 7.633, 15.849], [-5.206, 9.568, 15.88], [-9.158, 9.612, 16.331], [-2.372, 6.747, 16.281], [-11.085, 7.708, 16.35], [-4.319, 4.778, 16.296], [1.914, 4.365, 17.41], [-6.788, 5.345, 17.421], [-0.04, 2.452, 17.426], [-4.846, 7.262, 17.414], [-6.88, 9.292, 17.981], [-0.111, 6.398, 17.934], [-8.812, 7.365, 17.986], [-2.056, 4.462, 17.926], [-9.35, 9.833, 19.059], [-2.585, 6.941, 19.034], [-11.284, 7.892, 19.063], [-4.524, 5.001, 19.042], [0.238, 4.112, 19.533], [-4.605, 8.957, 19.568], [-1.7, 2.176, 19.527], [-6.542, 7.026, 19.566], [-0.3, 6.58, 20.589], [-9.007, 7.555, 20.673], [-2.228, 4.645, 20.584], [-7.076, 9.49, 20.674], [2.514, 3.771, 21.171], [-6.232, 4.781, 21.172], [0.59, 1.826, 21.162], [-4.288, 6.702, 21.137], [0.025, 4.326, 22.265], [-4.834, 9.172, 22.374], [-1.912, 2.393, 22.251], [-6.756, 7.252, 22.369]]}, "structure_relaxed_in_r2scan": {"lattice_angstrom": [[3.869, 3.869, 0.0], [-11.608, 7.738, 0.0], [0.184, 0.062, 37.332]], "species": ["Ir", "Ir", "Ir", "Ir", "Mo", "Mo", "Mo", "Mo", "Mo", "Mo", "Mo", "Mo", "Ir", "Ir", "Ir", "Ir", "Ir", "Ir", "Ir", "Ir", "P", "P", "P", "P", "P", "P", "Al", "Al", "Al", "Al", "Al", "P", "P", "P", "P", "P", "Al", "Al", "Al", "Al", "Al", "P", "P", "P", "P", "P", "Al", "Al", "Al", "Al", "Al", "P", "P", "P", "P", "P", "Al", "Al", "Al", "Al", "Al", "P", "P", "P", "P", "P", "Al", "Al", "Al", "Al", "Al", "P", "P", "P", "P", "P", "Al", "Al", "Al", "Al", "Al", "P", "P", "P", "P", "P", "Al", "Al", "Al", "Al", "Al", "P", "P", "P", "P", "P", "Al", "Al", "Al", "Al", "Al", "P", "Al", "P", "P", "P", "Ir", "Ir", "Ir", "Ir", "Ir", "Ir", "Ir", "Ir", "Mo", "Mo", "Mo", "Mo", "Mo", "Mo", "Mo", "Mo", "Ir", "Ir", "Ir", "Ir", "Ir", "Ir", "Ir", "Ir", "Mo", "Mo", "Mo", "Mo", "Mo", "Mo", "Mo", "Mo", "Ir", "Ir", "Ir", "Ir", "Ir", "Ir", "Ir", "Ir", "Mo", "Mo", "Mo", "Mo", "Mo", "Mo", "Mo", "Mo", "Ir", "Ir", "Ir", "Ir"], "cartesian_positions_angstrom": [[-2.185, 6.288, -14.71], [-4.128, 4.362, -14.697], [-8.948, 9.191, -14.607], [-7.018, 11.122, -14.609], [-4.599, 6.798, -13.677], [0.186, 1.985, -13.619], [2.148, 3.897, -13.567], [-6.568, 4.884, -13.582], [0.077, 5.996, -13.043], [-1.829, 3.998, -12.988], [-8.655, 6.96, -12.876], [-6.677, 8.855, -12.788], [-2.392, 6.559, -12.039], [-4.344, 4.596, -12.01], [-9.252, 9.481, -11.898], [-11.173, 7.536, -11.91], [0.429, 3.667, -11.52], [-4.335, 8.413, -11.476], [-1.579, 1.759, -11.471], [-6.235, 6.462, -11.396], [-0.924, 5.296, -10.688], [-3.344, 3.052, -10.629], [-8.293, 6.618, -10.481], [0.453, 1.584, -10.415], [-4.069, 6.336, -10.433], [-7.449, 9.644, -10.453], [-1.834, 1.898, -8.993], [-6.053, 5.885, -8.991], [-9.429, 9.608, -8.907], [-2.316, 5.755, -8.835], [-5.804, 9.682, -8.775], [-5.836, 3.906, -7.635], [1.962, 3.853, -7.591], [-1.945, 3.81, -7.521], [-5.81, 7.716, -7.494], [-9.653, 7.752, -7.442], [-11.618, 7.754, -6.144], [-3.853, 7.738, -6.158], [-7.727, 7.739, -6.112], [0.012, 3.869, -6.172], [-3.899, 3.853, -6.178], [0.0, 1.935, -4.788], [-7.738, 5.804, -4.788], [-7.738, 9.673, -4.788], [0.0, 5.804, -4.788], [-3.869, 5.804, -4.788], [-5.804, 9.673, -3.42], [-1.935, 5.804, -3.42], [-5.804, 5.804, -3.42], [-9.673, 9.673, -3.42], [-1.935, 1.935, -3.42], [-9.673, 7.738, -2.052], [-5.804, 3.869, -2.052], [-5.804, 7.738, -2.052], [1.935, 3.869, -2.052], [-1.935, 3.869, -2.052], [-3.869, 7.738, -0.684], [0.0, 3.869, -0.684], [-3.869, 3.869, -0.684], [-7.738, 7.738, -0.684], [0.0, 0.0, -0.684], [-7.738, 5.804, 0.684], [0.0, 5.804, 0.684], [-3.869, 5.804, 0.684], [-7.738, 9.673, 0.684], [0.0, 1.935, 0.684], [-1.935, 5.804, 2.052], [-9.673, 9.673, 2.052], [-1.935, 1.935, 2.052], [-5.804, 5.804, 2.052], [-5.804, 9.673, 2.052], [-5.804, 3.869, 3.42], [1.935, 3.869, 3.42], [-1.935, 3.869, 3.42], [-5.804, 7.738, 3.42], [-9.673, 7.738, 3.42], [0.0, 3.869, 4.788], [-7.738, 7.738, 4.788], [0.0, 0.0, 4.788], [-3.869, 3.869, 4.788], [-3.869, 7.738, 4.788], [0.018, 5.81, 6.176], [-7.682, 9.658, 6.149], [0.005, 1.95, 6.179], [-3.907, 5.788, 6.146], [-7.764, 5.811, 6.136], [-9.616, 9.598, 7.479], [-1.96, 5.783, 7.498], [-5.862, 5.796, 7.52], [-5.769, 9.676, 7.573], [-1.925, 2.041, 7.59], [2.134, 3.837, 8.727], [-2.244, 7.688, 8.771], [-5.866, 7.725, 8.907], [-9.608, 7.729, 8.994], [-2.01, 4.001, 9.039], [0.161, 3.967, 9.884], [-7.711, 11.519, 10.274], [-4.104, 7.195, 10.354], [-7.666, 7.628, 10.383], [-5.057, 3.68, 10.799], [0.342, 5.85, 11.254], [-2.562, 4.746, 11.561], [-7.156, 5.636, 11.619], [-0.164, 2.485, 11.666], [-7.556, 9.595, 11.901], [-4.911, 5.513, 12.375], [-2.985, 7.322, 12.575], [0.001, 0.412, 12.651], [1.894, 2.473, 12.663], [-2.104, 2.532, 12.982], [-6.982, 7.487, 13.041], [-0.218, 4.508, 13.072], [-5.06, 9.338, 13.126], [-4.651, 3.185, 14.046], [-9.415, 7.992, 14.125], [-2.661, 5.078, 14.197], [-7.472, 9.921, 14.342], [-6.658, 5.228, 14.643], [-4.761, 7.146, 14.724], [2.034, 4.205, 14.717], [0.121, 2.282, 14.725], [-2.321, 2.785, 15.741], [-0.402, 4.751, 15.778], [-7.168, 7.646, 15.818], [-5.223, 9.573, 15.82], [-9.172, 9.628, 16.275], [-2.384, 6.75, 16.197], [-11.088, 7.726, 16.298], [-4.335, 4.79, 16.2], [1.89, 4.394, 17.364], [-6.813, 5.358, 17.363], [-0.06, 2.469, 17.355], [-4.867, 7.284, 17.363], [-6.917, 9.328, 17.947], [-0.15, 6.435, 17.902], [-8.852, 7.39, 17.962], [-2.094, 4.495, 17.893], [-9.377, 9.857, 19.02], [-2.613, 6.963, 18.981], [-11.313, 7.92, 19.027], [-4.546, 5.022, 18.978], [0.219, 4.131, 19.465], [-4.618, 8.972, 19.494], [-1.719, 2.198, 19.465], [-6.555, 7.039, 19.494], [-0.321, 6.607, 20.528], [-9.011, 7.565, 20.6], [-2.248, 4.662, 20.524], [-7.092, 9.506, 20.592], [2.482, 3.8, 21.127], [-6.253, 4.791, 21.105], [0.545, 1.866, 21.116], [-4.32, 6.726, 21.091], [-0.029, 4.364, 22.23], [-4.87, 9.217, 22.322], [-1.953, 2.44, 22.222], [-6.789, 7.294, 22.315]]}}, {"contact_face": "(001)", "contact_strains_percent": [4.9, -0.0], "area_angstrom2": 89.8, "formula": "Al55Ir50Mo43P53", "electron_barrier_eV": 0.86, "hole_barrier_eV": 1.4, "interface_energy_J_per_m2": 1.16, "rough_electron_barriers_at_the_semiconductors_upper_and_lower_faces_from_the_field_in_its_middle_eV": [0.74, 0.98], "k_mesh": [6, 2, 1], "largest_force_eV_per_angstrom": 0.073, "relaxation_settled": true, "thickest_mixed_layer_angstrom": 2.2, "contact_atoms": 93, "contact_atoms_over_3.6_angstrom_from_the_semiconductors": 57, "structure_from_the_learned_potential": {"lattice_angstrom": [[3.869, 3.869, 0.0], [-11.608, 11.608, 0.0], [5.204, -6.224, 39.729]], "species": ["Mo", "Mo", "Mo", "Mo", "Mo", "Mo", "Mo", "Ir", "Ir", "Ir", "Ir", "Ir", "Ir", "Ir", "Ir", "Ir", "Ir", "Ir", "Ir", "Ir", "Ir", "Al", "Al", "Al", "Al", "Al", "Al", "Mo", "P", "P", "P", "P", "P", "P", "Ir", "Al", "Al", "Al", "Al", "Al", "Al", "P", "P", "P", "P", "P", "P", "Al", "Al", "Al", "Al", "Al", "Al", "P", "P", "P", "P", "P", "P", "Al", "Al", "Al", "Al", "Al", "Al", "P", "P", "P", "P", "P", "P", "Al", "Al", "Al", "Al", "Al", "Al", "P", "P", "P", "P", "P", "P", "Al", "Al", "Al", "Al", "Al", "Al", "P", "P", "P", "P", "P", "P", "Al", "Al", "Al", "Al", "Al", "Al", "P", "P", "P", "P", "P", "P", "Al", "Al", "Al", "Al", "Al", "Al", "P", "P", "P", "P", "P", "P", "Al", "Al", "Al", "Al", "Al", "Al", "Al", "P", "P", "P", "P", "P", "Ir", "Ir", "Ir", "Ir", "Ir", "Ir", "Ir", "Mo", "Mo", "Mo", "Mo", "Mo", "Mo", "Mo", "Mo", "Mo", "Mo", "Mo", "Mo", "Mo", "Mo", "Ir", "Ir", "Ir", "Ir", "Ir", "Ir", "Ir", "Ir", "Ir", "Ir", "Ir", "Ir", "Ir", "Ir", "Mo", "Mo", "Mo", "Mo", "Mo", "Mo", "Mo", "Mo", "Mo", "Mo", "Mo", "Mo", "Mo", "Mo", "Ir", "Ir", "Ir", "Ir", "Ir", "Ir", "Ir", "Ir", "Ir", "Ir", "Ir", "Ir", "Ir", "Ir", "Mo", "Mo", "Mo", "Mo", "Mo", "Mo", "Mo"], "cartesian_positions_angstrom": [[-0.742, 3.552, -14.988], [-5.208, 9.107, -14.952], [-3.546, 4.128, -14.958], [-2.471, 8.588, -14.955], [1.987, 2.986, -14.933], [-6.85, 14.086, -14.895], [-7.977, 9.642, -14.895], [-1.654, 6.105, -14.363], [1.166, 5.472, -14.302], [-4.401, 6.605, -14.291], [0.022, 1.092, -14.271], [-3.311, 11.015, -14.258], [-6.06, 11.564, -14.192], [-8.757, 12.162, -14.182], [-2.185, 3.87, -12.644], [-6.624, 9.306, -12.533], [-3.898, 8.783, -12.531], [-9.336, 9.919, -12.52], [-8.184, 14.445, -12.484], [0.589, 3.241, -12.468], [-1.02, 8.283, -12.44], [-0.392, 5.589, -12.432], [-5.802, 6.852, -12.181], [-10.213, 12.402, -12.153], [-2.959, 6.522, -12.18], [-4.674, 11.356, -12.054], [2.439, 5.19, -12.052], [-7.459, 11.858, -11.9], [0.383, 7.24, -10.81], [-7.744, 9.937, -10.497], [-3.9, 9.752, -10.371], [-7.809, 13.606, -10.306], [0.123, 2.585, -10.195], [-3.987, 5.449, -10.211], [0.181, 5.003, -10.226], [-9.671, 9.715, -9.036], [-5.834, 9.71, -9.008], [-1.853, 1.946, -8.873], [-1.747, 5.68, -8.881], [-2.071, 9.668, -8.872], [-9.627, 13.596, -8.827], [-5.801, 11.646, -7.613], [-1.992, 7.683, -7.574], [-5.833, 7.777, -7.579], [-9.646, 11.6, -7.561], [2.006, 3.9, -7.453], [-1.965, 3.836, -7.441], [-3.89, 11.618, -6.181], [-7.714, 11.614, -6.182], [-3.928, 3.863, -6.146], [-3.906, 7.727, -6.17], [0.066, 0.0, -6.127], [0.019, 3.872, -6.139], [-7.738, 9.673, -4.788], [-7.738, 13.542, -4.788], [-3.869, 5.804, -4.788], [-3.869, 9.673, -4.788], [0.0, 1.935, -4.788], [0.0, 5.804, -4.788], [-1.935, 9.673, -3.42], [-5.804, 9.673, -3.42], [1.935, 5.804, -3.42], [-1.935, 5.804, -3.42], [-5.804, 13.542, -3.42], [-9.673, 13.542, -3.42], [-5.804, 7.738, -2.052], [-5.804, 11.608, -2.052], [-1.935, 3.869, -2.052], [-1.935, 7.738, -2.052], [-9.673, 11.608, -2.052], [1.935, 3.869, -2.052], [-3.869, 3.869, -0.684], [-3.869, 7.738, -0.684], [0.0, 0.0, -0.684], [0.0, 3.869, -0.684], [-7.738, 7.738, -0.684], [-7.738, 11.608, -0.684], [-3.869, 5.804, 0.684], [-3.869, 9.673, 0.684], [0.0, 1.935, 0.684], [0.0, 5.804, 0.684], [-7.738, 9.673, 0.684], [-7.738, 13.542, 0.684], [1.935, 5.804, 2.052], [-1.935, 5.804, 2.052], [-5.804, 13.542, 2.052], [1.935, 1.935, 2.052], [-5.804, 5.804, 2.052], [-5.804, 9.673, 2.052], [-1.935, 3.869, 3.42], [-1.935, 7.738, 3.42], [-9.673, 11.608, 3.42], [1.935, 3.869, 3.42], [-5.804, 7.738, 3.42], [-5.804, 11.608, 3.42], [0.0, 0.0, 4.788], [0.0, 3.869, 4.788], [-7.738, 7.738, 4.788], [-7.738, 11.608, 4.788], [-3.869, 3.869, 4.788], [-3.869, 7.738, 4.788], [0.006, 1.912, 6.188], [-0.019, 5.774, 6.139], [-7.678, 9.697, 6.148], [-7.707, 13.561, 6.233], [-3.909, 5.81, 6.127], [-3.91, 9.675, 6.163], [-1.981, 5.774, 7.452], [-5.846, 5.834, 7.481], [1.903, 5.741, 7.5], [-9.547, 9.766, 7.553], [-9.68, 13.528, 7.595], [-5.799, 9.74, 7.611], [-2.16, 3.819, 8.779], [-1.934, 7.717, 8.78], [-5.87, 7.715, 8.901], [1.795, 3.842, 8.938], [-5.637, 11.762, 8.943], [-9.392, 11.654, 9.045], [-3.854, 7.633, 10.072], [-0.272, 3.754, 10.087], [-0.126, 7.644, 10.268], [-7.414, 12.218, 10.46], [-7.685, 7.873, 10.504], [2.783, 3.436, 11.048], [-9.82, 10.728, 11.129], [-7.101, 10.058, 11.35], [-0.169, 1.785, 11.385], [-4.064, 9.555, 11.42], [-3.821, 5.879, 11.66], [-0.57, 5.47, 11.666], [-7.532, 13.576, 12.626], [-0.258, 7.592, 12.76], [-5.827, 8.693, 12.781], [-8.613, 9.164, 12.819], [-3.117, 8.022, 12.859], [-1.29, 3.252, 12.867], [1.37, 2.6, 12.9], [-6.693, 11.178, 13.582], [-0.562, 0.683, 13.598], [-2.202, 5.64, 13.619], [-3.883, 10.604, 13.616], [-9.398, 11.751, 13.649], [-5.081, 6.164, 13.673], [0.654, 5.133, 13.686], [-6.133, 13.367, 15.175], [-1.68, 7.838, 15.215], [-8.809, 13.954, 15.218], [-4.439, 8.404, 15.215], [-7.209, 8.946, 15.211], [-2.763, 3.454, 15.225], [-0.026, 2.874, 15.235], [-8.037, 11.43, 15.927], [-5.292, 10.879, 15.932], [-10.779, 11.998, 15.945], [-3.632, 5.91, 15.96], [-0.815, 5.374, 15.97], [-6.414, 6.463, 15.992], [1.963, 4.814, 16.007], [-1.392, 3.164, 17.632], [1.373, 2.6, 17.619], [-0.29, 7.575, 17.633], [-5.828, 8.67, 17.61], [-3.063, 8.112, 17.619], [-8.594, 9.219, 17.591], [-7.477, 13.648, 17.614], [0.542, 5.089, 18.369], [-0.556, 0.664, 18.369], [-2.221, 5.642, 18.371], [-3.892, 10.61, 18.359], [-4.985, 6.19, 18.365], [-6.648, 11.161, 18.348], [-9.41, 11.711, 18.349], [-2.78, 3.427, 20.01], [-0.015, 2.877, 20.003], [-1.668, 7.844, 20.007], [-7.196, 8.946, 19.983], [-4.429, 8.392, 19.999], [-6.095, 13.37, 19.98], [-8.86, 13.926, 19.989], [1.917, 4.808, 20.732], [-10.798, 11.99, 20.717], [-0.848, 5.362, 20.743], [-6.368, 6.461, 20.728], [-3.604, 5.911, 20.739], [-5.266, 10.884, 20.711], [-8.031, 11.434, 20.711], [-1.408, 3.153, 22.39], [1.361, 2.592, 22.375], [-0.29, 7.572, 22.403], [-5.807, 8.674, 22.364], [-3.047, 8.109, 22.39], [-8.582, 9.223, 22.36], [-7.486, 13.642, 22.357], [0.532, 5.082, 23.129], [-0.591, 0.642, 23.122], [-2.216, 5.631, 23.172], [-3.854, 10.615, 23.107], [-4.985, 6.191, 23.139], [-6.635, 11.177, 23.102], [-9.448, 11.68, 23.092]]}, "structure_relaxed_in_r2scan": {"lattice_angstrom": [[3.869, 3.869, 0.0], [-11.608, 11.608, 0.0], [5.107, -6.174, 39.607]], "species": ["Mo", "Mo", "Mo", "Mo", "Mo", "Mo", "Mo", "Ir", "Ir", "Ir", "Ir", "Ir", "Ir", "Ir", "Ir", "Ir", "Ir", "Ir", "Ir", "Ir", "Ir", "Al", "Al", "Al", "Al", "Al", "Al", "Mo", "P", "P", "P", "P", "P", "P", "Ir", "Al", "Al", "Al", "Al", "Al", "Al", "P", "P", "P", "P", "P", "P", "Al", "Al", "Al", "Al", "Al", "Al", "P", "P", "P", "P", "P", "P", "Al", "Al", "Al", "Al", "Al", "Al", "P", "P", "P", "P", "P", "P", "Al", "Al", "Al", "Al", "Al", "Al", "P", "P", "P", "P", "P", "P", "Al", "Al", "Al", "Al", "Al", "Al", "P", "P", "P", "P", "P", "P", "Al", "Al", "Al", "Al", "Al", "Al", "P", "P", "P", "P", "P", "P", "Al", "Al", "Al", "Al", "Al", "Al", "P", "P", "P", "P", "P", "P", "Al", "Al", "Al", "Al", "Al", "Al", "Al", "P", "P", "P", "P", "P", "Ir", "Ir", "Ir", "Ir", "Ir", "Ir", "Ir", "Mo", "Mo", "Mo", "Mo", "Mo", "Mo", "Mo", "Mo", "Mo", "Mo", "Mo", "Mo", "Mo", "Mo", "Ir", "Ir", "Ir", "Ir", "Ir", "Ir", "Ir", "Ir", "Ir", "Ir", "Ir", "Ir", "Ir", "Ir", "Mo", "Mo", "Mo", "Mo", "Mo", "Mo", "Mo", "Mo", "Mo", "Mo", "Mo", "Mo", "Mo", "Mo", "Ir", "Ir", "Ir", "Ir", "Ir", "Ir", "Ir", "Ir", "Ir", "Ir", "Ir", "Ir", "Ir", "Ir", "Mo", "Mo", "Mo", "Mo", "Mo", "Mo", "Mo"], "cartesian_positions_angstrom": [[-0.669, 3.675, -14.932], [-5.113, 9.264, -14.882], [-3.439, 4.265, -14.897], [-2.401, 8.708, -14.873], [2.069, 3.104, -14.853], [-6.773, 14.211, -14.866], [-7.913, 9.764, -14.808], [-1.573, 6.205, -14.372], [1.236, 5.578, -14.325], [-4.318, 6.7, -14.31], [0.093, 1.16, -14.272], [-3.228, 11.124, -14.252], [-5.99, 11.67, -14.159], [-8.71, 12.218, -14.169], [-2.11, 3.906, -12.591], [-6.532, 9.383, -12.445], [-3.844, 8.795, -12.489], [-9.271, 10.002, -12.429], [-8.108, 14.501, -12.456], [0.653, 3.31, -12.469], [-0.948, 8.324, -12.427], [-0.316, 5.652, -12.448], [-5.703, 6.901, -12.18], [-10.185, 12.501, -12.112], [-2.887, 6.516, -12.154], [-4.56, 11.421, -12.038], [2.496, 5.235, -12.032], [-7.4, 11.902, -11.862], [0.437, 7.264, -10.8], [-7.752, 9.992, -10.492], [-3.896, 9.837, -10.345], [-7.823, 13.646, -10.276], [0.129, 2.624, -10.157], [-3.981, 5.451, -10.182], [0.181, 5.039, -10.236], [-9.688, 9.712, -9.014], [-5.814, 9.697, -9.004], [-1.854, 1.922, -8.861], [-1.725, 5.668, -8.871], [-2.06, 9.683, -8.869], [-9.646, 13.615, -8.802], [-5.811, 11.637, -7.612], [-1.988, 7.687, -7.583], [-5.835, 7.779, -7.567], [-9.645, 11.604, -7.559], [2.021, 3.898, -7.423], [-1.966, 3.824, -7.433], [-3.894, 11.615, -6.183], [-7.718, 11.615, -6.182], [-3.926, 3.861, -6.152], [-3.896, 7.731, -6.176], [0.072, -0.003, -6.12], [0.018, 3.874, -6.147], [-7.738, 9.673, -4.788], [-7.738, 13.542, -4.788], [-3.869, 5.804, -4.788], [-3.869, 9.673, -4.788], [0.0, 1.935, -4.788], [0.0, 5.804, -4.788], [-1.935, 9.673, -3.42], [-5.804, 9.673, -3.42], [1.935, 5.804, -3.42], [-1.935, 5.804, -3.42], [-5.804, 13.542, -3.42], [-9.673, 13.542, -3.42], [-5.804, 7.738, -2.052], [-5.804, 11.608, -2.052], [-1.935, 3.869, -2.052], [-1.935, 7.738, -2.052], [-9.673, 11.608, -2.052], [1.935, 3.869, -2.052], [-3.869, 3.869, -0.684], [-3.869, 7.738, -0.684], [0.0, 0.0, -0.684], [0.0, 3.869, -0.684], [-7.738, 7.738, -0.684], [-7.738, 11.608, -0.684], [-3.869, 5.804, 0.684], [-3.869, 9.673, 0.684], [0.0, 1.935, 0.684], [0.0, 5.804, 0.684], [-7.738, 9.673, 0.684], [-7.738, 13.542, 0.684], [1.935, 5.804, 2.052], [-1.935, 5.804, 2.052], [-5.804, 13.542, 2.052], [1.935, 1.935, 2.052], [-5.804, 5.804, 2.052], [-5.804, 9.673, 2.052], [-1.935, 3.869, 3.42], [-1.935, 7.738, 3.42], [-9.673, 11.608, 3.42], [1.935, 3.869, 3.42], [-5.804, 7.738, 3.42], [-5.804, 11.608, 3.42], [0.0, 0.0, 4.788], [0.0, 3.869, 4.788], [-7.738, 7.738, 4.788], [-7.738, 11.608, 4.788], [-3.869, 3.869, 4.788], [-3.869, 7.738, 4.788], [0.019, 1.915, 6.182], [-0.018, 5.779, 6.133], [-7.681, 9.695, 6.148], [-7.698, 13.562, 6.229], [-3.904, 5.809, 6.121], [-3.912, 9.672, 6.155], [-1.976, 5.783, 7.454], [-5.842, 5.817, 7.469], [1.912, 5.758, 7.489], [-9.542, 9.76, 7.574], [-9.665, 13.518, 7.6], [-5.8, 9.738, 7.606], [-2.154, 3.831, 8.776], [-1.925, 7.72, 8.795], [-5.852, 7.701, 8.873], [1.797, 3.857, 8.907], [-5.616, 11.735, 8.941], [-9.338, 11.658, 9.045], [-3.859, 7.597, 10.06], [-0.25, 3.772, 10.058], [-0.107, 7.64, 10.273], [-7.34, 12.23, 10.497], [-7.643, 7.828, 10.471], [2.699, 3.451, 11.036], [-9.943, 11.025, 11.208], [-7.179, 10.014, 11.33], [-0.235, 1.824, 11.346], [-4.105, 9.514, 11.404], [-3.812, 5.865, 11.662], [-0.616, 5.496, 11.63], [-7.559, 13.599, 12.594], [-0.29, 7.601, 12.768], [-5.877, 8.697, 12.74], [-8.673, 9.158, 12.818], [-3.142, 8.015, 12.876], [-1.327, 3.253, 12.882], [1.34, 2.564, 12.881], [-6.713, 11.205, 13.496], [-0.583, 0.637, 13.553], [-2.195, 5.646, 13.584], [-3.908, 10.637, 13.546], [-9.378, 11.782, 13.668], [-5.143, 6.161, 13.628], [0.64, 5.141, 13.63], [-6.144, 13.422, 15.158], [-1.68, 7.876, 15.222], [-8.843, 14.003, 15.223], [-4.483, 8.409, 15.201], [-7.232, 8.987, 15.202], [-2.813, 3.447, 15.209], [0.021, 2.932, 15.23], [-8.055, 11.441, 15.898], [-5.321, 10.895, 15.859], [-10.8, 12.041, 15.922], [-3.645, 5.927, 15.899], [-0.842, 5.399, 15.911], [-6.444, 6.492, 15.926], [1.961, 4.854, 15.947], [-1.411, 3.199, 17.599], [1.352, 2.638, 17.607], [-0.306, 7.601, 17.6], [-5.84, 8.702, 17.58], [-3.08, 8.142, 17.58], [-8.611, 9.25, 17.568], [-7.494, 13.68, 17.587], [0.527, 5.132, 18.32], [-0.564, 0.716, 18.314], [-2.248, 5.671, 18.329], [-3.92, 10.63, 18.291], [-5.015, 6.22, 18.303], [-6.661, 11.197, 18.281], [-9.421, 11.748, 18.296], [-2.784, 3.463, 19.977], [-0.055, 2.896, 19.972], [-1.695, 7.865, 19.966], [-7.214, 8.98, 19.938], [-4.444, 8.42, 19.946], [-6.127, 13.395, 19.941], [-8.886, 13.953, 19.96], [1.906, 4.849, 20.668], [-10.807, 12.032, 20.654], [-0.857, 5.4, 20.68], [-6.386, 6.491, 20.656], [-3.62, 5.946, 20.675], [-5.281, 10.916, 20.636], [-8.045, 11.473, 20.635], [-1.41, 3.175, 22.386], [1.347, 2.616, 22.365], [-0.293, 7.596, 22.399], [-5.814, 8.686, 22.333], [-3.044, 8.136, 22.365], [-8.585, 9.234, 22.322], [-7.502, 13.661, 22.338], [0.496, 5.056, 23.046], [-0.613, 0.628, 23.036], [-2.272, 5.605, 23.095], [-3.919, 10.555, 23.02], [-5.012, 6.176, 23.045], [-6.677, 11.112, 22.997], [-9.491, 11.65, 22.987]]}}, {"contact_face": "(001)", "contact_strains_percent": [4.5, -2.4], "area_angstrom2": 74.9, "formula": "Al42Ir36Mo36P43", "electron_barrier_eV": 0.83, "hole_barrier_eV": 1.43, "interface_energy_J_per_m2": 1.33, "k_mesh": [4, 4, 1], "largest_force_eV_per_angstrom": 0.098, "relaxation_settled": true, "thickest_mixed_layer_angstrom": 0.0, "contact_atoms": 72, "contact_atoms_over_3.6_angstrom_from_the_semiconductors": 48, "structure_from_the_learned_potential": {"lattice_angstrom": [[3.869, 7.738, 0.0], [-7.738, 3.869, 0.0], [-0.58, 3.56, 37.142]], "species": ["Ir", "Ir", "Ir", "Ir", "Ir", "Ir", "Mo", "Mo", "Mo", "Mo", "Mo", "Mo", "Mo", "Mo", "Mo", "Mo", "Mo", "Mo", "Ir", "Ir", "Ir", "Ir", "Ir", "Ir", "P", "P", "P", "P", "Al", "Al", "Al", "Al", "Al", "Al", "P", "P", "P", "P", "P", "Al", "Al", "Al", "Al", "Al", "P", "P", "P", "P", "P", "Al", "Al", "Al", "Al", "Al", "P", "P", "P", "P", "P", "Al", "Al", "Al", "Al", "Al", "P", "P", "P", "P", "P", "Al", "Al", "Al", "Al", "Al", "P", "P", "P", "P", "P", "Al", "Al", "Al", "Al", "Al", "P", "P", "P", "P", "P", "Al", "Al", "Al", "Al", "Al", "P", "P", "P", "P", "P", "Al", "Al", "Al", "Al", "Al", "Al", "P", "P", "P", "P", "Ir", "Ir", "Ir", "Ir", "Ir", "Ir", "Mo", "Mo", "Mo", "Mo", "Mo", "Mo", "Mo", "Mo", "Mo", "Mo", "Mo", "Mo", "Ir", "Ir", "Ir", "Ir", "Ir", "Ir", "Ir", "Ir", "Ir", "Ir", "Ir", "Ir", "Mo", "Mo", "Mo", "Mo", "Mo", "Mo", "Mo", "Mo", "Mo", "Mo", "Mo", "Mo", "Ir", "Ir", "Ir", "Ir", "Ir", "Ir"], "cartesian_positions_angstrom": [[-7.132, 4.31, -14.633], [-0.726, 7.459, -14.634], [-5.866, 6.858, -14.591], [-1.99, 4.914, -14.595], [-3.29, 2.34, -14.614], [-4.57, 9.425, -14.582], [1.864, 7.82, -13.903], [0.58, 5.229, -13.848], [-0.678, 2.659, -13.855], [-1.984, 9.754, -13.874], [-4.574, 4.645, -13.845], [-3.29, 7.156, -13.828], [-0.096, 8.686, -12.318], [-3.884, 10.839, -12.328], [-2.691, 3.596, -12.33], [-5.214, 8.055, -12.241], [-1.324, 6.243, -12.232], [-6.494, 5.558, -12.173], [-1.416, 1.36, -11.494], [1.316, 6.482, -11.512], [-0.163, 3.957, -11.371], [-2.696, 8.517, -11.47], [-5.203, 3.264, -11.47], [-3.884, 5.834, -11.212], [-4.379, 9.662, -10.275], [-3.451, 2.142, -10.239], [0.18, 2.14, -9.963], [-0.252, 5.832, -9.892], [-2.376, 6.999, -9.58], [-2.299, 4.394, -9.83], [-5.346, 5.723, -9.196], [-2.005, 9.819, -9.182], [1.744, 5.727, -8.634], [-1.744, 1.77, -8.637], [-5.768, 3.918, -7.652], [-1.938, 3.839, -7.52], [-1.97, 7.98, -7.528], [-5.765, 7.565, -7.555], [1.94, 7.636, -7.338], [-0.059, 7.748, -6.124], [-3.896, 3.854, -6.187], [-3.882, 7.76, -6.157], [0.102, -0.001, -6.141], [0.04, 3.853, -6.184], [0.0, 9.673, -4.788], [-3.869, 5.804, -4.788], [-3.869, 9.673, -4.788], [0.0, 1.935, -4.788], [0.0, 5.804, -4.788], [1.935, 5.804, -3.42], [-1.935, 1.935, -3.42], [-1.935, 5.804, -3.42], [-1.935, 9.673, -3.42], [-5.804, 5.804, -3.42], [1.935, 7.738, -2.052], [-1.935, 3.869, -2.052], [-1.935, 7.738, -2.052], [-5.804, 3.869, -2.052], [1.935, 3.869, -2.052], [-3.869, 7.738, -0.684], [0.0, 0.0, -0.684], [0.0, 3.869, -0.684], [0.0, 7.738, -0.684], [-3.869, 3.869, -0.684], [-3.869, 9.673, 0.684], [0.0, 1.935, 0.684], [0.0, 5.804, 0.684], [-3.869, 1.935, 0.684], [-3.869, 5.804, 0.684], [-1.935, 5.804, 2.052], [-1.935, 9.673, 2.052], [-5.804, 5.804, 2.052], [1.935, 5.804, 2.052], [-1.935, 1.935, 2.052], [-1.935, 7.738, 3.42], [-5.804, 3.869, 3.42], [1.935, 3.869, 3.42], [1.935, 7.738, 3.42], [-1.935, 3.869, 3.42], [0.0, 3.869, 4.788], [0.0, 7.738, 4.788], [-3.869, 3.869, 4.788], [-3.869, 7.738, 4.788], [0.0, 0.0, 4.788], [0.01, 5.788, 6.164], [-3.892, 1.93, 6.155], [-3.889, 5.812, 6.171], [-3.841, 9.671, 6.17], [-0.001, 1.947, 6.161], [-1.957, 2.015, 7.493], [1.96, 5.767, 7.514], [-1.935, 5.818, 7.52], [-1.923, 9.717, 7.573], [-5.825, 5.765, 7.566], [2.049, 7.761, 8.753], [-1.87, 7.759, 8.896], [1.891, 3.834, 8.92], [-2.173, 3.927, 8.92], [-5.712, 3.858, 9.005], [-0.173, 3.889, 10.045], [0.185, 7.918, 10.084], [-3.86, 11.442, 10.186], [-3.944, 4.251, 10.66], [-2.421, 6.969, 11.047], [-5.396, 7.157, 11.22], [-0.23, 5.93, 11.347], [0.242, 1.865, 11.375], [-3.408, 2.015, 11.61], [-4.36, 9.586, 11.631], [-3.884, 5.86, 12.658], [0.073, 3.97, 12.739], [-5.082, 3.265, 12.909], [1.403, 6.518, 12.927], [-1.414, 1.453, 12.934], [-2.65, 8.536, 12.966], [-1.266, 6.23, 13.626], [-6.45, 5.55, 13.627], [-2.566, 3.706, 13.677], [-3.804, 10.853, 13.725], [-0.062, 8.691, 13.751], [-5.145, 8.143, 13.75], [-4.508, 4.617, 15.244], [-0.614, 2.684, 15.256], [-3.208, 7.148, 15.26], [0.628, 5.256, 15.266], [1.949, 7.834, 15.311], [-1.931, 9.783, 15.318], [-1.933, 4.92, 16.002], [-3.215, 2.36, 16.009], [-5.794, 6.871, 16.019], [-4.503, 9.447, 16.026], [-7.07, 4.33, 16.052], [-0.654, 7.483, 16.062], [-3.863, 5.895, 17.719], [0.005, 3.966, 17.717], [-5.146, 3.328, 17.724], [-1.281, 1.4, 17.722], [-2.578, 8.474, 17.716], [1.297, 6.536, 17.722], [-2.568, 3.646, 18.47], [-6.44, 5.584, 18.484], [0.011, 8.798, 18.461], [-3.862, 10.743, 18.466], [-1.289, 6.214, 18.474], [-5.151, 8.15, 18.462], [-4.508, 4.599, 20.094], [-0.638, 2.676, 20.107], [-1.931, 9.759, 20.079], [1.939, 7.825, 20.094], [-3.218, 7.191, 20.094], [0.66, 5.258, 20.086], [-1.929, 4.942, 20.837], [-5.792, 6.874, 20.843], [-3.217, 2.342, 20.839], [-7.094, 4.282, 20.844], [-0.639, 7.511, 20.842], [-4.506, 9.448, 20.845]]}, "structure_relaxed_in_r2scan": {"lattice_angstrom": [[3.869, 7.738, 0.0], [-7.738, 3.869, 0.0], [-0.57, 3.554, 37.113]], "species": ["Ir", "Ir", "Ir", "Ir", "Ir", "Ir", "Mo", "Mo", "Mo", "Mo", "Mo", "Mo", "Mo", "Mo", "Mo", "Mo", "Mo", "Mo", "Ir", "Ir", "Ir", "Ir", "Ir", "Ir", "P", "P", "P", "P", "Al", "Al", "Al", "Al", "Al", "Al", "P", "P", "P", "P", "P", "Al", "Al", "Al", "Al", "Al", "P", "P", "P", "P", "P", "Al", "Al", "Al", "Al", "Al", "P", "P", "P", "P", "P", "Al", "Al", "Al", "Al", "Al", "P", "P", "P", "P", "P", "Al", "Al", "Al", "Al", "Al", "P", "P", "P", "P", "P", "Al", "Al", "Al", "Al", "Al", "P", "P", "P", "P", "P", "Al", "Al", "Al", "Al", "Al", "P", "P", "P", "P", "P", "Al", "Al", "Al", "Al", "Al", "Al", "P", "P", "P", "P", "Ir", "Ir", "Ir", "Ir", "Ir", "Ir", "Mo", "Mo", "Mo", "Mo", "Mo", "Mo", "Mo", "Mo", "Mo", "Mo", "Mo", "Mo", "Ir", "Ir", "Ir", "Ir", "Ir", "Ir", "Ir", "Ir", "Ir", "Ir", "Ir", "Ir", "Mo", "Mo", "Mo", "Mo", "Mo", "Mo", "Mo", "Mo", "Mo", "Mo", "Mo", "Mo", "Ir", "Ir", "Ir", "Ir", "Ir", "Ir"], "cartesian_positions_angstrom": [[-7.143, 4.326, -14.61], [-0.734, 7.467, -14.605], [-5.883, 6.864, -14.582], [-1.988, 4.931, -14.584], [-3.304, 2.333, -14.593], [-4.586, 9.436, -14.579], [1.871, 7.817, -13.9], [0.564, 5.233, -13.845], [-0.713, 2.664, -13.866], [-2.013, 9.758, -13.875], [-4.561, 4.649, -13.87], [-3.298, 7.166, -13.832], [-0.107, 8.71, -12.305], [-3.868, 10.883, -12.29], [-2.711, 3.613, -12.31], [-5.198, 8.054, -12.233], [-1.315, 6.264, -12.209], [-6.481, 5.557, -12.183], [-1.424, 1.399, -11.541], [1.342, 6.482, -11.543], [-0.182, 3.925, -11.406], [-2.702, 8.521, -11.474], [-5.204, 3.305, -11.466], [-3.888, 5.86, -11.24], [-4.346, 9.704, -10.253], [-3.453, 2.16, -10.223], [0.162, 2.138, -9.952], [-0.23, 5.785, -9.92], [-2.37, 7.006, -9.589], [-2.311, 4.401, -9.798], [-5.353, 5.74, -9.205], [-1.983, 9.83, -9.18], [1.766, 5.71, -8.64], [-1.765, 1.777, -8.612], [-5.757, 3.928, -7.656], [-1.936, 3.839, -7.501], [-1.964, 7.983, -7.539], [-5.764, 7.557, -7.551], [1.943, 7.624, -7.346], [-0.058, 7.748, -6.133], [-3.899, 3.851, -6.187], [-3.875, 7.758, -6.163], [0.109, -0.001, -6.154], [0.043, 3.852, -6.183], [0.0, 9.673, -4.788], [-3.869, 5.804, -4.788], [-3.869, 9.673, -4.788], [0.0, 1.935, -4.788], [0.0, 5.804, -4.788], [1.935, 5.804, -3.42], [-1.935, 1.935, -3.42], [-1.935, 5.804, -3.42], [-1.935, 9.673, -3.42], [-5.804, 5.804, -3.42], [1.935, 7.738, -2.052], [-1.935, 3.869, -2.052], [-1.935, 7.738, -2.052], [-5.804, 3.869, -2.052], [1.935, 3.869, -2.052], [-3.869, 7.738, -0.684], [0.0, 0.0, -0.684], [0.0, 3.869, -0.684], [0.0, 7.738, -0.684], [-3.869, 3.869, -0.684], [-3.869, 9.673, 0.684], [0.0, 1.935, 0.684], [0.0, 5.804, 0.684], [-3.869, 1.935, 0.684], [-3.869, 5.804, 0.684], [-1.935, 5.804, 2.052], [-1.935, 9.673, 2.052], [-5.804, 5.804, 2.052], [1.935, 5.804, 2.052], [-1.935, 1.935, 2.052], [-1.935, 7.738, 3.42], [-5.804, 3.869, 3.42], [1.935, 3.869, 3.42], [1.935, 7.738, 3.42], [-1.935, 3.869, 3.42], [0.0, 3.869, 4.788], [0.0, 7.738, 4.788], [-3.869, 3.869, 4.788], [-3.869, 7.738, 4.788], [0.0, 0.0, 4.788], [0.019, 5.792, 6.163], [-3.899, 1.931, 6.156], [-3.891, 5.815, 6.179], [-3.833, 9.674, 6.173], [-0.002, 1.944, 6.164], [-1.962, 2.008, 7.498], [1.97, 5.777, 7.524], [-1.923, 5.834, 7.521], [-1.922, 9.729, 7.595], [-5.832, 5.762, 7.584], [2.059, 7.764, 8.773], [-1.858, 7.765, 8.916], [1.901, 3.842, 8.922], [-2.182, 3.935, 8.898], [-5.719, 3.867, 9.044], [-0.177, 3.916, 10.006], [0.199, 7.914, 10.113], [-3.87, 11.442, 10.242], [-3.908, 4.247, 10.666], [-2.436, 6.947, 11.048], [-5.387, 7.119, 11.203], [-0.25, 5.901, 11.349], [0.227, 1.95, 11.343], [-3.388, 2.031, 11.582], [-4.364, 9.561, 11.613], [-3.867, 5.842, 12.685], [0.068, 3.991, 12.777], [-5.121, 3.253, 12.891], [1.399, 6.506, 12.928], [-1.418, 1.432, 12.915], [-2.644, 8.514, 12.962], [-1.281, 6.226, 13.627], [-6.45, 5.536, 13.596], [-2.588, 3.676, 13.655], [-3.798, 10.848, 13.707], [-0.105, 8.672, 13.708], [-5.153, 8.153, 13.721], [-4.503, 4.616, 15.231], [-0.631, 2.67, 15.233], [-3.235, 7.146, 15.258], [0.656, 5.269, 15.266], [1.927, 7.837, 15.291], [-1.918, 9.776, 15.34], [-1.918, 4.918, 15.976], [-3.21, 2.356, 15.98], [-5.819, 6.85, 15.982], [-4.499, 9.454, 15.998], [-7.075, 4.328, 16.017], [-0.661, 7.467, 16.029], [-3.867, 5.895, 17.692], [0.004, 3.958, 17.702], [-5.143, 3.316, 17.704], [-1.292, 1.399, 17.714], [-2.587, 8.475, 17.713], [1.305, 6.535, 17.717], [-2.579, 3.644, 18.442], [-6.447, 5.572, 18.453], [-0.001, 8.783, 18.443], [-3.857, 10.752, 18.442], [-1.288, 6.218, 18.447], [-5.156, 8.155, 18.451], [-4.518, 4.603, 20.083], [-0.636, 2.679, 20.085], [-1.93, 9.774, 20.068], [1.937, 7.832, 20.081], [-3.221, 7.186, 20.078], [0.653, 5.257, 20.079], [-1.938, 4.934, 20.802], [-5.79, 6.867, 20.817], [-3.218, 2.337, 20.813], [-7.097, 4.284, 20.822], [-0.645, 7.516, 20.813], [-4.507, 9.447, 20.827]]}}], "notes_on_the_results": {"notes": ["in cells 1 and 2 the two interfaces together are rich in the semiconductor's anions, as the search could choose among a face's endings and add atoms; a real contact with fewer to draw on could have another barrier", "in 1 of its 4 cells the two crystals have mixed, so the interface isn't abrupt: the barrier there is that of the mixed layer found, and not of the contact's own crystal and face, and the interface energy includes the heat of that reaction, as far as this thin cell and short search let it go", "the search could add or remove atoms at the chemical potentials given, as if from a reservoir, and the interface energy includes what that gained; had the two crystals been their only source, with pure elements left over, the same cells would give 1.62 J/m², or less if those elements reacted in turn"]}, "run_times": ["structure search with the learned potential PET-MAD, 9 runs (151 to 201 atoms): 583 to 1,078 s each on 16 vCPUs (AMD EPYC, Intel Xeon).", "r²SCAN relaxation in our DFT code, 4 runs (151 to 201 atoms): 113 to 595 s each on 16 vCPUs (AMD EPYC).", "r²SCAN single point in our DFT code (151 atoms): 427 s on 16 vCPUs (AMD EPYC).", "r²SCAN single point in our DFT code, 2 runs (157 to 158 atoms): 167 to 179 s each on 16 vCPUs (AMD EPYC).", "r²SCAN single point in our DFT code (201 atoms): 165 s on 60 vCPUs (AMD EPYC)."]}